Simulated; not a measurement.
{"formula": "CaCoSi2O6", "space_group": "C2/c", "property": "magnetic ordering temperature, exchange couplings and magnons", "method": {"name": "r²SCAN+U (U = 2.3 eV on Co) fit to collinear orders' energies, with a classical Monte Carlo", "program": "The DFT code and UppASD 6.0.2", "known_error": "On oxides and fluorides with a U it was mostly too low, and came within a quarter of the measured ordering temperature for 7 of 9 in our first test but only 1 of 11 in a second, where it gave 0.1 to 2 times the measured one, and it was far too high for a ferromagnetic iodide."}, "notes": ["The couplings are from the energies of collinear orders, with the relaxed crystal held. 14 runs were made, in cells of up to 40 atoms. The k-meshes have 24 to 45 points.", "The magnons are from linear spin-wave theory without anisotropy.", "The Curie–Weiss temperature is much rougher than an ordering temperature, and can have the wrong sign where couplings compete.", "A coupling's neighbours are the number of such pairs that an atom of its first site has, on average.", "With the same couplings, quantum spins S would have mean-field and Curie–Weiss temperatures (S + 1)/S times as large as these classical ones.", "With a U the couplings and magnons may still be too strong. Classical spins order too low, which can hide that in the temperature.", "The remaining notes are on the crystal's structure and ground state.", "In our tests on oxides, the gap in r²SCAN with a U missed measured ones by 0.5 eV on average, and was about as often too wide as too narrow.", "r²SCAN+U can choose the wrong magnetic order, or give one to a crystal that really has none."], "structure": {"cell": {"a": 9.813, "b": 8.95, "c": 5.263, "beta": 105.63}, "sites": [["Ca", "4e", 0, 0.2016, 0.25], ["Co", "4e", 0, 0.5927, 0.25], ["Si", "8f", 0.213, 0.0927, 0.768], ["O", "8f", 0.1173, 0.4107, 0.1469], ["O", "8f", 0.1387, 0.249, 0.6765], ["O", "8f", 0.1497, 0.0186, 0.0041]], "relaxed_in": "r²SCAN+U (U = 2.3 eV on Co)", "starting_structure": "a measured one from the Crystallography Open Database"}, "values": {"neel_temperature_K": 16, "mean_field_temperature_K": 28, "curie_weiss_temperature_K": 13, "model_keeps_the_order": true, "magnon_bandwidth_meV": 8.2, "fastest_magnon_speed_km_per_s": 0.92, "mean_spins_with_what_they_induce_μB": {"Co": 3.0}, "chief_couplings": [{"pair": "Co–Co", "distance_Å": 3.11, "neighbours": 2, "spins": "parallel", "J_meV": 2.58}, {"pair": "Co–Co", "distance_Å": 5.26, "neighbours": 2, "spins": "parallel", "J_meV": 0.01}, {"pair": "Co–Co", "distance_Å": 5.65, "neighbours": 2, "spins": "opposed", "J_meV": -0.45}, {"pair": "Co–Co", "distance_Å": 6.64, "neighbours": 4, "spins": "opposed", "J_meV": -0.26}]}, "measured": ["The measured magnetic order is antiferromagnetic (quoted by Henderson et al., 2012).", "A real order can be non-collinear, or repeat over a longer distance than any of the few arrangements that are calculated."], "ground_state": {"method": "r²SCAN+U", "program": "dft", "energy_above_hull_meV_per_atom": 0, "magnetic_order": "antiferromagnetic"}, "notes_on_the_results": {"notes": ["They are fitted to E = −Σ J e·e over pairs of unit vectors, so a positive J favours parallel spins. There are 5 couplings, out to 6.8 Å, which take in those of longer bonds. Of the couplings, 1 is too small to tell from none, and taken as none. The fit misses the energies by 0.00 meV per spin, where those energies span 6.2 meV per spin.", "All of one atom's couplings add up to: Co +7.12 meV. In such a sum each counts as positive where it favours this order. In the model, parallel spins lie 1.9 meV per spin above this order, with the structure held.", "In the model this order is stable against every small turn, so no spiral, canting or other order lies lower."]}, "run_times": {"this_property": ["r²SCAN+U single point, 12 runs (40 atoms, spin-polarised): from 18 s (24 k-points) to 44 s (30 k-points) on 16 vCPUs, summing to 5.5 min.", "r²SCAN+U single point, 2 runs (20 atoms, 45 k-points, spin-polarised): 18 to 42 s each on 4 vCPUs (AMD EPYC).", "UppASD, classical Heisenberg Monte Carlo temperature scan with the model's ground state and spin waves (4 spins and 20 couplings per cell, supercells of some thousands of spins): 17 s on 16 vCPUs (AMD EPYC).", "Together these used 97 vCPU-minutes."]}}